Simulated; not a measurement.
{"formula": "Sc2O2S", "space_group": "P6_3/mmc", "property": "Raman spectrum", "method": {"name": "harmonic modes at Γ, from force constants, Born charges and Raman tensors by perturbation theory in r²SCAN, with Placzek's formula for a powder's areas at 532 nm and 300 K, off resonance", "program": "The DFT code, with our own scripts for the modes, their symmetries and their areas", "known_error": "In our tests on 40 insulators, half of 110 measured Raman lines were met within 1.4%, and nine in ten within 7%; the line of largest area was the one that is measured strongest in 8 of 10 crystals (whose spectra we took from memory), and no efficiency was set against a measured one."}, "notes": ["Strongest means of largest area. Widths aren't calculated, and a narrow line may stand taller.", "Only a few kinds of bond are examined in naming a mode's motion, so it may also stretch others.", "The remaining notes are on the crystal's structure and ground state.", "The gap in r²SCAN is typically 20 to 30% too narrow, by our tests."], "caution": "Some of these results are doubtful; see the notes after them.", "values": {"lines_allowed_by_symmetry": 7, "strongest_line_cm-1": 480, "strongest_line_percent_of_area": 31, "strongest_line_efficiency_1e-9_per_cm_per_sr": 250, "total_efficiency_1e-9_per_cm_per_sr": 830, "lines": [{"frequency_cm-1": 150, "symmetry": "E2g", "area_percent_of_strongest": 71, "kinetic_energy_and_motion": "Sc 51%, S 43%"}, {"frequency_cm-1": 192, "symmetry": "E1g", "area_percent_of_strongest": 44, "kinetic_energy_and_motion": "Sc 93%"}, {"frequency_cm-1": 248, "symmetry": "E2g", "area_percent_of_strongest": 8, "kinetic_energy_and_motion": "S 56%, Sc 42%"}, {"frequency_cm-1": 347, "symmetry": "A1g", "area_percent_of_strongest": 78, "kinetic_energy_and_motion": "Sc 88%"}, {"frequency_cm-1": 480, "symmetry": "E2g", "area_percent_of_strongest": 100, "kinetic_energy_and_motion": "O 93%; stretches Sc–O"}, {"frequency_cm-1": 480, "symmetry": "E1g", "area_percent_of_strongest": 2, "kinetic_energy_and_motion": "O 93%; stretches Sc–O"}, {"frequency_cm-1": 521, "symmetry": "A1g", "area_percent_of_strongest": 26, "kinetic_energy_and_motion": "O 88%"}], "optical_modes_by_where_symmetry_allows_them": {"Raman": "2A1g + 2E1g + 3E2g", "infrared": "2A2u + 2E1u", "neither Raman nor infrared": "3B1g + 2B2u + 2E2u"}, "mean_electronic_permittivity": 5.81}, "structure": {"cell": {"a": 3.528, "c": 12.543}, "sites": [["Sc", "4f", "1/3", "2/3", 0.1065], ["O", "4f", "1/3", "2/3", 0.5652], ["S", "2b", 0, 0, 0.25]], "relaxed_in": "r²SCAN", "starting_structure": "a measured one from the Crystallography Open Database"}, "ground_state": {"method": "r²SCAN", "program": "dft", "energy_above_hull_meV_per_atom": 0, "magnetic_order": "none"}, "notes_on_the_results": {"notes": ["The line at 347 cm⁻¹ is 78% as strong as the strongest, so the calculation's error could make them change places.", "A separate calculation of its harmonic spectrum, by frozen waves, found no imaginary mode at its own wavevectors."]}, "run_times": {"this_property": ["r²SCAN DFPT Γ-point phonons, permittivity and Born charges with their ground state (10 atoms, 98 k-points, further k-points of its own for the field's response): 21 s on 16 vCPUs (AMD EPYC).", "r²SCAN DFPT Raman tensors and χ⁽²⁾ with their ground state (10 atoms, 50 k-points, 300-point k-mesh for the density and further k-points of its own for the field's response): 39 s on 16 vCPUs (AMD EPYC).", "Together these used 16 vCPU-minutes."]}}